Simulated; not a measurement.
{"material": "amorphous SiO₂/largely crystalline HfO₂ with an oxide layer of W", "family": "dipole layers between amorphous silica and largely crystalline hafnia", "design": {"dopant": "W", "codopant": null, "share": 50}, "added_cations_1e14_per_cm2": {"W": 7.26}, "method": "Learned potentials made this structure. NEP89 quenched the two films, and PET-MAD relaxed them, and then, with every mass set to 25 u, melted the middle of the stack at 5000 K, held it at 3200 K for 4.5 ps, cooled it to 1400 K in 9 ps and then to 100 K, and relaxed it. r²SCAN at 500 eV (PAW, Γ point, dipole correction) then relaxed it for up to 12 steps, towards 0.12 eV/Å. Atoms tagged 0 stayed where the potentials put them, and those tagged 2 moved as one body. The undoped stacks' and crystalline oxides' values were calculated beforehand in the DFT code, with the same PAW files. A threshold shift is the vacuum step of a blank, which is the same stack with a layer of HfO₂, less this stack's.", "check_against_measurements": "This method missed its check: for six elements, differences between mean shifts were 0.32 V off, where 0.25 was allowed and predicting no change gives 0.44. That supports a large change's direction, and not its size. The other quantities are unchecked. No measured shift was compared for W.", "limits": "There is no silicon channel, gate metal or fixed charge, and the layer was put at the interface by hand. The potentials have no explicit long-range electrostatics. PET-MAD's energies favour large dipoles more than r²SCAN's do, so it probably exaggerates differences between layers. The slab's free faces can set its gap. The melt's height is fixed by an assumed volume for each oxide, which the added thickness mostly repeats.", "note": "This is one small glass. Its step scatters from glass to glass by 0.6 to 1.2 V, depending on the layer, so only the mean of many is a prediction. A state's shares are as the DFT code divides it among the atoms, and another division would give other shares.", "zero_of_the_shifts": "The blank only adds HfO₂ to HfO₂, which should shift nothing, yet its vacuum step lies 0.26 ± 0.05 V from that of the stack with no layer, for an unknown cause. So the zero of these shifts is unsure by about that much, and those from the blank were mostly more negative than the measured ones. This layer's mean shift is negative from the blank and positive from the stack with no layer, so the calculation doesn't show which way it moves a threshold.", "threshold_shift_of_all_cells_V": {"mean": -0.239, "standard_error": 0.08, "cells": 127, "mean_from_the_stack_with_no_layer": 0.022}, "r2SCAN": {"vacuum_step_hafnia_less_silica_eV": -1.449, "slab_gap_eV": 2.777, "highest_filled_state_shares": {"O": 0.95, "Si": 0.0, "Hf": 0.05, "W": 0.0}, "lowest_empty_state_shares": {"O": 0.38, "Si": 0.01, "Hf": 0.02, "W": 0.59}, "threshold_shift_V": -0.122, "largest_force_left_eV_per_angstrom": 0.098, "dopants": {"W": {"effective_coordination_number": 4.48, "oxygen_bond_angstrom": 1.828, "share_of_its_oxygens_on_Si": 0.36, "share_of_its_oxygens_on_Hf": 0.39}}, "Si_O_Si_bridges": 41, "oxygens_on_one_Si": 14, "O_O_bonds": 0}, "structure_from_the_learned_potentials": {"cell_angstrom": [10.5, 10.5, 31.0], "elements": "O Si Si O O Si Si O O Si O O O O O O Si Si O O O O O Si O O O O O Si O O Si Si Si O O O O O Si O Si O O Si O Si O O O O O O Si Si Si O Si O Si O O O O O Si Si Si O O O O O O O Hf O O Hf Hf O Hf O Hf O O Hf O O O Hf O O Hf O Hf O O Hf O O O O Hf O O O Hf Hf O O O Hf O Hf O Hf O O O Hf O Hf O Hf O O O Hf O O Hf O O Hf O Hf O O O Hf O O O O O O O W W O W O O O O O W O O O W O O O O O O W O W O O O W", "tags": "01110110100100100000110011110000010110001101001101000110001101001101100012212112121121211212222111121122221221122221211121122112121112212211212211111111111111111111111111111111", "positions_angstrom": [[3.617, 1.126, 7.536], [0.174, 0.524, 11.903], [2.78, 6.455, 16.912], [7.285, 2.157, 12.674], [2.63, 7.328, 5.709], [5.241, 6.102, 12.586], [2.606, 1.903, 11.494], [6.095, 4.151, 5.946], [4.988, 7.079, 13.856], [1.507, 3.139, 6.332], [9.418, 0.23, 6.163], [1.881, 8.292, 10.074], [2.141, 4.634, 6.093], [0.182, 6.115, 6.155], [6.05, 2.898, 10.359], [10.441, 2.784, 6.0], [6.279, 2.517, 6.137], [1.749, 6.162, 6.485], [7.219, 9.412, 7.015], [8.988, 1.961, 8.086], [8.059, 1.26, 10.284], [0.252, 3.588, 16.417], [2.459, 2.173, 5.435], [8.832, 9.543, 7.116], [6.429, 5.106, 12.98], [4.274, 8.979, 10.938], [10.024, 7.634, 10.891], [3.702, 0.946, 12.204], [9.32, 8.074, 6.72], [2.61, 7.685, 8.805], [4.846, 8.746, 6.476], [6.202, 2.205, 7.736], [6.778, 5.261, 6.937], [8.248, 1.354, 13.723], [9.443, 6.507, 7.091], [10.488, 0.874, 10.322], [9.128, 6.896, 13.363], [1.699, 2.822, 7.927], [9.465, 6.393, 8.723], [7.808, 2.2, 5.685], [0.965, 8.145, 11.392], [3.799, 5.49, 12.286], [3.26, 8.761, 6.253], [8.511, 5.49, 11.088], [5.09, 1.649, 5.42], [9.194, 1.832, 6.461], [2.761, 1.486, 9.933], [4.706, 10.226, 11.898], [9.324, 9.931, 8.614], [5.722, 6.863, 11.23], [3.969, 6.852, 9.119], [2.619, 8.9, 7.73], [6.53, 4.688, 8.437], [0.822, 9.563, 12.107], [6.834, 1.727, 11.163], [3.077, 2.262, 8.563], [6.088, 8.315, 7.382], [6.265, 6.781, 6.892], [9.766, 6.151, 10.298], [1.263, 1.615, 12.341], [3.602, 1.123, 5.905], [6.002, 0.357, 11.231], [8.343, 5.433, 6.592], [1.749, 6.509, 8.093], [9.365, 0.606, 12.838], [8.95, 2.15, 14.97], [5.746, 3.326, 8.814], [9.244, 0.898, 9.298], [4.989, 7.747, 10.112], [5.972, 8.356, 9.015], [3.092, 10.142, 5.402], [4.138, 3.494, 8.663], [8.943, 2.59, 18.291], [0.308, 7.904, 23.574], [0.357, 9.655, 25.529], [1.036, 9.389, 18.696], [1.722, 9.653, 24.054], [8.933, 6.039, 17.982], [6.775, 2.618, 21.92], [6.971, 2.646, 24.072], [2.518, 9.955, 19.94], [5.56, 0.901, 23.584], [7.954, 2.468, 20.118], [8.853, 8.139, 19.49], [9.563, 4.397, 25.164], [2.76, 2.945, 18.045], [8.415, 9.651, 25.594], [0.097, 4.48, 21.506], [1.629, 5.844, 21.92], [8.083, 4.396, 23.786], [3.847, 1.032, 19.862], [6.971, 6.147, 24.072], [3.158, 9.651, 25.588], [8.417, 6.15, 25.594], [1.722, 2.652, 24.051], [6.753, 9.611, 21.821], [5.247, 8.033, 21.572], [3.864, 8.875, 18.876], [7.275, 0.29, 14.546], [6.974, 9.648, 24.068], [1.441, 9.899, 21.745], [4.137, 9.692, 21.564], [5.601, 2.646, 25.545], [5.556, 4.396, 23.586], [1.721, 6.153, 24.054], [2.837, 7.904, 23.77], [6.923, 4.26, 19.895], [8.086, 7.898, 23.781], [9.561, 7.899, 25.164], [5.558, 4.269, 21.469], [3.879, 4.587, 20.344], [5.557, 7.892, 23.585], [8.416, 2.646, 25.598], [9.563, 0.9, 25.163], [5.602, 6.145, 25.545], [5.325, 8.161, 17.864], [0.306, 4.402, 23.573], [5.218, 0.91, 21.434], [9.051, 0.469, 20.422], [1.063, 6.922, 19.582], [0.358, 2.652, 25.53], [2.773, 2.724, 20.23], [6.574, 1.014, 19.899], [4.304, 4.4, 25.166], [5.601, 9.649, 25.535], [10.499, 7.892, 18.115], [6.217, 1.695, 16.725], [2.84, 0.901, 23.768], [9.487, 2.79, 21.347], [4.305, 7.9, 25.166], [3.276, 6.14, 18.424], [9.164, 5.621, 20.904], [0.226, 0.995, 21.44], [2.836, 4.405, 23.77], [0.357, 6.15, 25.531], [7.634, 9.663, 19.948], [0.311, 0.906, 23.572], [4.306, 0.899, 25.165], [1.502, 2.681, 21.94], [1.329, 7.057, 16.845], [8.088, 0.899, 23.778], [7.767, 6.251, 19.671], [3.159, 2.652, 25.581], [3.159, 6.154, 25.586], [6.712, 9.674, 18.05], [6.292, 7.884, 19.842], [1.354, 1.258, 19.84], [9.345, 4.084, 13.321], [2.782, 8.815, 14.472], [2.449, 5.971, 20.17], [4.426, 8.596, 14.752], [6.375, 6.151, 21.819], [8.331, 5.418, 12.99], [9.242, 8.003, 16.421], [7.899, 5.592, 15.21], [0.614, 1.11, 16.914], [2.663, 3.509, 11.422], [4.955, 9.826, 16.131], [2.1, 3.374, 16.46], [5.088, 9.635, 13.367], [2.84, 5.021, 16.094], [3.595, 7.105, 21.003], [9.66, 1.981, 16.723], [6.645, 8.072, 15.956], [2.716, 2.305, 15.294], [8.563, 0.388, 16.833], [6.528, 6.429, 17.839], [1.407, 4.619, 13.585], [1.686, 7.022, 12.314], [6.761, 0.146, 16.349], [0.594, 5.241, 10.73], [1.963, 5.144, 12.088], [1.37, 4.334, 19.894], [4.238, 2.637, 21.738], [4.024, 7.377, 16.351], [7.908, 6.786, 16.488]]}, "structure_after_r2SCAN": {"cell_angstrom": [10.5, 10.5, 31.0], "elements": "O Si Si O O Si Si O O Si O O O O O O Si Si O O O O O Si O O O O O Si O O Si Si Si O O O O O Si O Si O O Si O Si O O O O O O Si Si Si O Si O Si O O O O O Si Si Si O O O O O O O Hf O O Hf Hf O Hf O Hf O O Hf O O O Hf O O Hf O Hf O O Hf O O O O Hf O O O Hf Hf O O O Hf O Hf O Hf O O O Hf O Hf O Hf O O O Hf O O Hf O O Hf O Hf O O O Hf O O O O O O O W W O W O O O O O W O O O W O O O O O O W O W O O O W", "tags": "01110110100100100000110011110000010110001101001101000110001101001101100012212112121121211212222111121122221221122221211121122112121112212211212211111111111111111111111111111111", "positions_angstrom": [[3.617, 1.126, 7.536], [0.121, 0.495, 11.916], [2.701, 6.483, 16.783], [7.221, 2.118, 12.641], [2.63, 7.328, 5.709], [5.268, 6.035, 12.498], [2.556, 1.849, 11.507], [6.095, 4.151, 5.946], [4.983, 7.022, 13.758], [1.507, 3.139, 6.332], [9.418, 0.23, 6.163], [1.85, 8.306, 10.05], [2.141, 4.634, 6.093], [0.182, 6.115, 6.155], [6.061, 2.943, 10.358], [10.441, 2.784, 6.0], [6.279, 2.517, 6.137], [1.749, 6.162, 6.485], [7.219, 9.412, 7.015], [8.988, 1.961, 8.086], [8.008, 1.215, 10.261], [0.28, 3.55, 16.309], [2.459, 2.173, 5.435], [8.832, 9.543, 7.116], [6.45, 5.039, 12.895], [4.247, 8.933, 10.929], [10.017, 7.598, 10.896], [3.608, 0.846, 12.233], [9.32, 8.074, 6.72], [2.61, 7.685, 8.805], [4.846, 8.746, 6.476], [6.202, 2.205, 7.736], [6.778, 5.261, 6.937], [8.196, 1.359, 13.697], [9.443, 6.507, 7.091], [10.444, 0.876, 10.342], [9.308, 6.702, 13.316], [1.699, 2.822, 7.927], [9.465, 6.393, 8.723], [7.808, 2.2, 5.685], [0.957, 8.127, 11.378], [3.821, 5.448, 12.169], [3.26, 8.761, 6.253], [8.489, 5.448, 11.048], [5.09, 1.649, 5.42], [9.194, 1.832, 6.461], [2.758, 1.478, 9.936], [4.669, 10.2, 11.856], [9.324, 9.931, 8.614], [5.77, 6.847, 11.186], [3.969, 6.852, 9.119], [2.619, 8.9, 7.73], [6.53, 4.688, 8.437], [0.771, 9.535, 12.105], [6.789, 1.721, 11.12], [3.077, 2.262, 8.563], [6.088, 8.315, 7.382], [6.265, 6.781, 6.892], [9.754, 6.124, 10.291], [1.207, 1.585, 12.355], [3.602, 1.123, 5.905], [5.874, 0.409, 11.11], [8.343, 5.433, 6.592], [1.749, 6.509, 8.093], [9.302, 0.562, 12.846], [8.9, 2.151, 14.941], [5.746, 3.326, 8.814], [9.22, 0.892, 9.297], [4.994, 7.73, 10.101], [5.972, 8.356, 9.015], [3.092, 10.142, 5.402], [4.138, 3.494, 8.663], [8.963, 2.658, 18.243], [0.207, 7.898, 23.44], [0.255, 9.649, 25.395], [0.954, 9.358, 18.585], [1.621, 9.647, 23.92], [8.843, 5.999, 17.847], [6.683, 2.607, 21.79], [6.87, 2.641, 23.938], [2.444, 9.942, 19.82], [5.459, 0.896, 23.45], [7.879, 2.466, 20.003], [8.763, 8.12, 19.349], [9.462, 4.392, 25.03], [2.739, 2.975, 17.907], [8.314, 9.645, 25.46], [0.015, 4.445, 21.373], [1.532, 5.849, 21.784], [7.981, 4.39, 23.652], [3.777, 1.027, 19.725], [6.87, 6.142, 23.938], [3.057, 9.646, 25.454], [8.316, 6.145, 25.46], [1.621, 2.646, 23.917], [6.666, 9.601, 21.69], [5.151, 8.027, 21.441], [3.802, 8.889, 18.747], [7.191, 0.36, 14.561], [6.873, 9.643, 23.934], [1.357, 9.888, 21.615], [4.057, 9.696, 21.437], [5.5, 2.641, 25.411], [5.454, 4.39, 23.452], [1.62, 6.148, 23.92], [2.736, 7.898, 23.636], [6.834, 4.243, 19.771], [7.985, 7.893, 23.647], [9.46, 7.894, 25.03], [5.474, 4.266, 21.332], [3.787, 4.609, 20.233], [5.456, 7.886, 23.451], [8.315, 2.64, 25.464], [9.462, 0.894, 25.029], [5.501, 6.139, 25.411], [5.246, 8.126, 17.758], [0.205, 4.396, 23.438], [5.14, 0.906, 21.293], [8.976, 0.443, 20.304], [0.946, 6.887, 19.431], [0.257, 2.647, 25.396], [2.7, 2.714, 20.085], [6.509, 1.007, 19.757], [4.203, 4.395, 25.032], [5.5, 9.643, 25.401], [10.41, 7.894, 17.975], [6.063, 1.818, 16.743], [2.738, 0.895, 23.634], [9.398, 2.767, 21.246], [4.203, 7.894, 25.032], [3.181, 6.156, 18.3], [9.081, 5.578, 20.766], [0.15, 0.987, 21.307], [2.734, 4.399, 23.636], [0.256, 6.145, 25.396], [7.557, 9.653, 19.823], [0.209, 0.901, 23.438], [4.205, 0.894, 25.031], [1.423, 2.679, 21.803], [1.238, 7.059, 16.694], [7.987, 0.893, 23.644], [7.688, 6.241, 19.544], [3.058, 2.646, 25.447], [3.058, 6.148, 25.451], [6.624, 9.641, 17.922], [6.208, 7.873, 19.724], [1.281, 1.25, 19.711], [9.35, 3.912, 13.166], [2.847, 8.804, 14.278], [2.345, 5.971, 20.046], [4.474, 8.56, 14.632], [6.282, 6.146, 21.69], [8.378, 5.304, 12.956], [9.089, 8.003, 16.309], [7.881, 5.497, 15.094], [0.51, 1.007, 16.835], [2.627, 3.454, 11.46], [4.945, 9.852, 16.003], [2.124, 3.414, 16.308], [5.203, 9.6, 13.28], [2.842, 5.07, 15.946], [3.477, 7.148, 20.849], [9.636, 1.989, 16.677], [6.486, 7.916, 15.804], [2.742, 2.325, 15.163], [8.421, 0.486, 16.866], [6.45, 6.389, 17.738], [1.409, 4.654, 13.579], [1.721, 7.006, 12.268], [6.633, 0.28, 16.34], [0.59, 5.215, 10.722], [1.969, 5.125, 12.06], [1.285, 4.323, 19.754], [4.157, 2.635, 21.588], [3.928, 7.422, 16.244], [7.815, 6.73, 16.359]]}, "run_times": ["melt and quench of 2 cells with the learned potential PET-MAD, 64 runs (176 atoms): 2,266 to 5,828 s each on 4 vCPUs (AMD EPYC, Intel Xeon).", "r²SCAN relaxation, 126 runs (176 atoms): 113 to 816 s each on 16 vCPUs (AMD EPYC, Intel Xeon).", "HSE06 single point, 4 runs (176 atoms): 574 to 992 s each on 16 vCPUs (AMD EPYC, Intel Xeon).", "r²SCAN relaxation (176 atoms): 554 s on 16 vCPUs (AMD EPYC)."]}